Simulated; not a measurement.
{"material": "amorphous Ga₀.₇Al₀.₃O₁.₅ on Ge", "family": "amorphous insulators on silicon, germanium and other cubic channels", "design": {"channel": "Ge", "host": "Ga", "guest": "Al", "share": 0.3, "nitrogen": 0}, "what": "band alignment of amorphous Ga₀.₇Al₀.₃O₁.₅ and Ge(001), as the mean of 10 stacks", "method": "A stack is periodic, with two abrupt interfaces on Ge(001), and has no native oxide, interlayer, hydrogen or fixed charge. The insulator has just enough extra anions to take the electrons of the faces' cut bonds. The insulator was melted and quenched between the faces by the learned potential PET-MAD, with every mass set to 25 u, under restraints that keep the channel whole, its back bonds free of anions, the anions apart and the film unpolarised. Then r²SCAN relaxed it for up to about eight steps at one k-point, with the channel's inner planes held, and lined up the two sides by the potentials at their atoms. The insulator's edges are medians over 6 cells of the glass alone, which PET-MAD quenched and r²SCAN relaxed. They are from PBE0 with 1/ε∞ of exact exchange, in one snapshot of PET-MAD's zero-point and 300 K vibrations. The channel's edges are HSE06's at r²SCAN's lattice, with the valence edge raised as spin–orbit coupling raises r²SCAN's. The code is our DFT code, but for the channel's lattice and spin–orbit shift and the glass's ε∞, which are VASP's. The optical permittivity is from r²SCAN in VASP.", "check_against_measurements": {"summary": "This method failed its check, against internal photoemission from one group on 12 channels and photoemission from seven groups on silicon. Between channels, a change in the insulator's conduction edge over the channel's valence edge was 0.68 eV off (root mean square), where 0.5 was allowed and predicting no change gives 0.70. A change of insulator was 0.69 eV off for electrons, against 0.64, and 0.87 for holes, against 0.92. Without silica, both were about twice as far off as predicting no change. Against internal photoemission, the conduction edges of insulators other than silica lay 0.5 eV too low on silicon, on average, and 0.5 eV too high on germanium. Barriers for holes were 0.7 eV too high on average, and Al₂O₃'s and HfO₂'s on silicon 0.9 to 2.3 eV too high. Nine of the alloy channels weren't compared, SiGe among them. The channel's gap, which the barrier for electrons subtracts, is unchecked, as are the density, the permittivity and the bonds.", "properties": {}}, "caveats": ["The potential feels no long-range field, and it sets where the ions near the interface end up, and so the interface's dipole. Melting eight pairs again in r²SCAN moved their mean barriers by up to 0.7 eV, and the standard errors leave that out.", "A stack has a gap if r²SCAN gives it over 0.3 eV at its one k-point. The others are averaged in, and the mean is unsound if they are the majority.", "By our own rule, a cell is partly crystallised if its cations' strongest Bragg peak is over half a perfect crystal's. Glassy ones have 0.15 to 0.4 of it, and some lie between.", "The hybrid's gaps of these glasses can miss those of real films by about 2 eV either way. Silica's is 9.9 eV against a measured 8.9 (Afanas'ev and Stesmans, 2000)."], "percent_of_stacks_with_a_gap": 100.0, "channel_gap_ev": 0.618, "values": {"electron_barrier_ev": 0.744, "hole_barrier_ev": 4.016, "insulator_gap_ev": 5.377, "density_g_cm3": 4.323, "optical_permittivity": 3.113}, "standard_errors_of_sampling": {"electron_barrier_ev": 0.12, "hole_barrier_ev": 0.116, "insulator_gap_ev": 0.1, "density_g_cm3": 0.095, "optical_permittivity": 0.06}, "standard_deviation_between_stacks_ev": 0.322, "with_the_glass_edges_from": {"r2scan": {"electron_barrier_ev": -0.055, "hole_barrier_ev": 2.455}, "hse06": {"electron_barrier_ev": 0.274, "hole_barrier_ev": 3.267}, "dielectric_dependent_pbe0_at_rest": {"electron_barrier_ev": 0.821, "hole_barrier_ev": 4.135}}, "partly_crystallised_but_counted_with_the_rest": {"stacks": "0 of 10", "cells_of_the_glass": "0 of 6"}, "definitions": "The barrier for holes is the channel's valence edge less the insulator's, and that for electrons is the insulator's conduction edge less the channel's. By our own rule, the glass's valence edge passes over one filled level for every 20 anions, which in oxides usually puts it 0.2 to 0.7 eV under the highest, and with nitrogen can put it further. Its conduction edge passes over up to as many empty levels that are spread over fewer than ten atoms.", "run_times": ["r²SCAN and HSE06 on the channel's crystal in our DFT code (8 atoms): 44 s on 16 vCPUs (Intel Xeon).", "melt, quench and vibrations of the glass with PET-MAD, 6 runs (125 atoms): 1,262 to 3,240 s each on 4 vCPUs (AMD EPYC, Intel Xeon).", "r²SCAN relaxation of the glass in our DFT code, 6 runs (125 atoms): 113 to 561 s each on 16 vCPUs (AMD EPYC, Intel Xeon).", "levels of the glass in our DFT code, once with HSE06 and twice with dielectric-dependent PBE0, 6 runs (125 atoms): 274 to 1,217 s each on 16 vCPUs (AMD EPYC, Intel Xeon).", "melt and quench of the insulator on the channel with PET-MAD, 10 runs (254 atoms): 747 to 1,841 s each on 16 vCPUs (AMD EPYC, Intel Xeon).", "r²SCAN relaxation of the stack in our DFT code, 10 runs (254 atoms): 224 to 431 s each on 16 vCPUs (AMD EPYC, Intel Xeon)."]}